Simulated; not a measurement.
{"formula": "GdThB8", "space_group": "Cmmm", "property": "relaxed structure and formation energy", "method": {"name": "r²SCAN", "program": "our DFT code", "known_error": "On alloys and other crystals with few anions or none in our tests, it missed measured formation enthalpies by 0.05 eV per atom and volumes by 1.5% on average. Its competing phases and elements may have used any of our builds. Put on one zero, their energies agreed within 0.13 meV per atom in nine of ten, but about one magnetic run in fifty ended in another state."}, "notes": ["A learned potential took the relaxation's first steps, and DFT finished it. No distortion of lower symmetry was looked for, except any that an order of spins or orbitals brings, so the crystal may be unstable against one.", "The values with spin–orbit coupling rest on a further run, with no atom moved and the spins started along c. All the others leave it out. In our tests on ThN and ThTe, the coupling raised the formation energy by 0.01 eV per atom in our DFT code, but by 0.06 and 0.03 in VASP.", "The hull is built from a list of measured and predicted phases of these elements, in the same method. Most of those were relaxed by a learned potential and then loosely by DFT, which in a few left the potential's cell as it was.", "In our tests the cohesive energies of Th to Cm missed by up to 1 eV per atom.", "The states at the Fermi level are averaged over about 0.1 eV.", "A label such as B1 counts that element's sites, in the structure's order.", "The formation energy is relative to ferromagnetic hcp Gd, fcc Th and α-rhombohedral B.", "Our list of phases has no other structure of this formula, so none was compared.", "Thorium has no stable isotope, so this crystal is radioactive.", "r²SCAN can choose the wrong magnetic order in a metal."], "values": {"formation_energy_eV_per_atom": -0.647, "energy_above_hull_meV_per_atom": 2, "cohesive_energy_eV_per_atom": 6.6, "band_gap_eV": 0.0, "states_at_fermi_level_per_eV_per_atom": 0.16, "unenhanced_sommerfeld_coefficient_mJ_per_K2_per_mol_of_atoms": 0.38, "density_g_per_cm3": 7.46, "volume_Å3_per_atom": 10.59, "magnetic_order": "antiferromagnetic", "kind_of_order_is_decided_in_this_method": true, "net_moment_μB_per_formula_unit": 0.0, "formation_energy_with_spin_orbit_eV_per_atom": -0.644, "band_gap_with_spin_orbit_eV": 0.0, "states_at_fermi_level_with_spin_orbit_per_eV_per_atom": 0.16, "dimensions_of_bonding": 3, "is_polar": false, "nearest_neighbours_Å": {"B–B": 1.65, "Gd–B": 2.75, "Th–B": 2.77}, "neighbours": {"Gd": "18 B at 2.75 to 3.12 Å, 4 Th (2 at 3.68 and 2 at 3.77 Å) and 1 Gd at 3.73 Å", "Th": "18 B at 2.77 to 3.06 Å, 4 Gd (2 at 3.68 and 2 at 3.77 Å) and 1 Th at 3.75 Å", "B1": "3 B (2 at 1.74 and 1 at 1.80 Å), 4 Gd at 2.91 Å and 2 Th at 3.06 Å", "B2": "3 B (2 at 1.74 and 1 at 1.81 Å), 4 Th at 2.92 Å and 2 Gd at 3.12 Å", "B3": "5 B (1 at 1.65, 2 at 1.77 and 2 at 1.78 Å), 2 Gd at 2.75 Å and 2 Th at 2.77 Å", "B4 and B5": "5 B at 1.74 to 1.83 Å, 2 Th at 2.81 to 2.86 Å and 2 Gd at 2.77 to 2.86 Å"}, "lowest_mixture_of_other_formulas": [{"formula": "GdB4", "space_group": "P4/mbm", "share_of_atoms": 0.5, "formation_energy_eV_per_atom": -0.646, "structure_is_from": "the Materials Project"}, {"formula": "ThB4", "space_group": "P4/mbm", "share_of_atoms": 0.5, "formation_energy_eV_per_atom": -0.652, "structure_is_from": "the Materials Project"}], "energy_above_that_mixture_meV_per_atom": 2}, "structure": {"cell": {"a": 10.092, "b": 10.264, "c": 4.089}, "sites": [["Gd", "4i", 0, 0.1819, 0], ["Th", "4g", 0.3142, 0, 0], ["B", "4h", 0.0892, 0, 0.5], ["B", "4j", 0, 0.4119, 0.5], ["B", "8m", 0.25, 0.25, 0.2022], ["B", "8q", 0.1427, 0.3175, 0.5], ["B", "8q", 0.1811, 0.1437, 0.5]], "relaxed_in": "r²SCAN", "before_relaxation": {"source": "a guess, made by putting other elements into another crystal's structure, and relaxing or resizing it with learned potentials", "space_group": "Cmmm", "cell": {"a": 10.095, "b": 10.282, "c": 4.089}, "sites": [["Gd", "4i", 0, 0.1827, 0], ["Th", "4g", 0.3144, 0, 0], ["B", "4h", 0.0893, 0, 0.5], ["B", "4j", 0, 0.4118, 0.5], ["B", "8m", 0.25, 0.25, 0.2022], ["B", "8q", 0.1429, 0.3176, 0.5], ["B", "8q", 0.1814, 0.1435, 0.5]]}}, "notes_on_the_results": {"notes": ["The relaxed crystal is itself among the listed phases, one built by analogy with a form of CeThB₈.", "Its electrons could fill whole bands, but these overlap the next by at least 0.75 eV."]}, "run_times": {"relaxation_and_ground_state": ["The learned potential PET-OMat, first guess at the structure, which DFT may not use (20 atoms): 10 s on 4 vCPUs (AMD EPYC).", "Our DFT code, r²SCAN single point (20 atoms, 48 k-points, spin-polarised): 14 s on 4 vCPUs (Intel Xeon).", "Our DFT code, r²SCAN single point, 19 runs (spin-polarised): from 6 s (20 atoms, 168 k-points, light settings) to 55 s (40 atoms, 90 k-points, light settings) on 16 vCPUs, summing to 6.5 min.", "Our DFT code, r²SCAN relaxation, 4 runs (spin-polarised): from 19 s (20 atoms, 180 k-points, 6 steps) to 2.5 min (40 atoms, 216 k-points, 6 steps) on 16 vCPUs, summing to 3.8 min.", "Our DFT code, r²SCAN single point with band energies, 3 runs (40 atoms, 216 k-points, spin-polarised): from 26 s (bands at 25 k-points) to 56 s (bands at 168 k-points) on 16 vCPUs, summing to 2.2 min.", "Our DFT code, r²SCAN single point with density of states (40 atoms, 48 k-points, 384-point k-mesh for the density of states, spin-polarised): 30 s on 16 vCPUs (AMD EPYC).", "Our DFT code, r²SCAN+SOC single point with density of states (40 atoms, 48 k-points, 384-point k-mesh for the density of states): 1.8 min on 16 vCPUs (AMD EPYC).", "Together these used 4.0 vCPU-hours."]}}